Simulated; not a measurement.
{"formula": "Sr2AgIrO6", "space_group": "P-1", "property": "dielectric response", "method": {"name": "r²SCAN finite displacements for the vibrations and the Born charges, by forces and Berry phases, and PBEsol+U (U = 2.5 eV on Ir) perturbation theory for the electronic permittivity, at 0 K, in its magnetic order", "program": "dft", "known_error": "In our tests on magnetic insulators, nearly all with a U, PBEsol's electronic permittivity on its own structures was typically 17% above the measured one (17 crystals, whose mean errors ran from 5 to 40%), and in CrN, where it stood in as it does here, both permittivities were about 35% above those of one measured film, but no tested crystal had a moment on a 4d or 5d metal."}, "notes": ["The values leave out spin–orbit coupling.", "The remaining notes are on the crystal's structure and ground state.", "The magnetic orders were compared without spin–orbit coupling, which is strong on Ir, and can change which is lowest.", "r²SCAN can choose the wrong magnetic order, or give one to a crystal that really has none."], "caution": "Some of these results are doubtful; see the notes after them.", "structure": {"cell": {"a": 5.815, "b": 6.119, "c": 7.799, "alpha": 86.46, "beta": 87.59, "gamma": 82.81}, "sites": [["Ag", "2i", 0.2419, 0.2532, 0.2514], ["Sr", "2i", 0.2573, 0.7398, 0.4898], ["Sr", "2i", 0.2634, 0.7755, 0.0044], ["Ir", "2i", 0.2397, 0.2516, 0.7514], ["O", "2i", 0.0615, 0.5789, 0.2557], ["O", "2i", 0.0896, 0.0024, 0.6998], ["O", "2i", 0.1742, 0.187, 0.9926], ["O", "2i", 0.3077, 0.3206, 0.5107], ["O", "2i", 0.3982, 0.4931, 0.7992], ["O", "2i", 0.4655, 0.94, 0.2383]], "relaxed_in": "r²SCAN", "starting_structure": "a calculated one from the Alexandria database"}, "values": {"static_permittivity": null, "electronic_permittivity": null, "ionic_permittivity": null, "refractive_index": null, "principal_refractive_indices": null, "birefringence": null, "reflectance_below_the_gap": null, "electronic_polarisability_Å3_per_formula_unit": null, "static_permittivity_tensor": null, "electronic_permittivity_tensor": null, "born_charges_e": null, "infrared_active_frequencies_cm-1": null, "permittivity_that_each_adds": null, "other_optical_frequencies_cm-1": null, "highest_polar_longitudinal_frequency_cm-1": null}, "ground_state": {"method": "r²SCAN", "program": "dft", "energy_above_hull_meV_per_atom": 28, "magnetic_order": "antiferromagnetic", "kind_of_order_is_decided_in_this_method": false}, "notes_on_the_results": {"notes": ["Perturbation theory here doesn't take r²SCAN with spin, so the electronic permittivity is PBEsol+U's, on the same structure. HSE06 gave no electronic permittivity. The response to a field didn't converge with the k-points of our usual mesh, and no finer one was run. So PBEsol stood in for HSE06, with a U of 2.5 eV on Ir. In our tests PBEsol+U's value was 8 to 34% above HSE06's in seven magnets, and 81% in one with a narrow gap, so it doesn't compare well with another crystal's in HSE06.", "The numbers that follow are only as calculated, and are too unsure to count as results. In PBEsol+U the gap is only 0.10 eV, just under our limit of 0.1 eV, below which the response to a field may not be converged.", "Electronic permittivity ε∞, with the ions held: principal values of 8.89, 28.92 and 38.71, with a mean of 25.51. Well below the gap and above the vibrations, the mean gives a refractive index of 5.051, and the birefringence is 3.241.", "Born charges in e, as means over directions, with their range over an element's sites: Ag +2.77, Sr +2.57 to +2.58, Ir +6.80, O −3.07 to −1.88.", "Static permittivity, with the ions free and the cell held: principal values of 18.6, 43.8 and 60.0, with a mean of 40.8. Of the 15.3 that the ions add to the mean permittivity, 2.14 comes from the vibration at 156 cm⁻¹ (kinetic energy 43% Ag, 31% O, 15% Sr and 11% Ir), 2.10 from that at 151 cm⁻¹ (51% Sr, 22% O, 16% Ir and 12% Ag) and 1.92 from that at 274 cm⁻¹ (63% O and 29% Ir). The lowest vibration that adds 0.1 or more is at 95 cm⁻¹ (82% Sr and 14% O), and adds 0.20. The polar vibrations' mean frequency, weighted by what each adds and taken over inverse squares, is 180 cm⁻¹.", "Optical vibrations at Γ, without the longitudinal shift, run from 51 to 675 cm⁻¹, and number 57. The lowest optical vibration's kinetic energy is 40% Sr, 35% Ir and 18% O, and the highest one's 100% O. With the field that a long polar wave brings, the polar vibrations reach 660 cm⁻¹ at most, so the highest frequency is still the 675 of one that isn't polar.", "A comparison in PBEsol, with a U of 2.5 eV on Ir, on the crystal relaxed again, gave no result. In PBEsol+U the crystal has no gap, so it screens a steady field completely. That relaxation, and any run in PBEsol with phonons or Berry phases, count in this record's times, but not in its values.", "The remaining notes are on the crystal's structure and ground state.", "The crystal's relaxation began in space group R3 with 10 atoms in the primitive cell, and didn't keep that symmetry.", "The magnetic order is undecided, since the states that were compared may fill their orbitals differently.", "Against the structure on which the magnetic orders were first compared, the lowest one's relaxation strains the crystal by up to 9.5% and shifts atoms by up to 0.47 Å.", "Without a U, the gap in r²SCAN of a compound with moments on an open d shell can be several times too narrow."]}, "run_times": {"this_property": ["r²SCAN finite-difference Γ-point phonons with their ground state (40 atoms, 84 k-points, spin-polarised): 2.8 h on 16 vCPUs (Intel Xeon).", "r²SCAN single point with Berry-phase polarisation, 61 runs (40 atoms, 105 k-points, spin-polarised): 79 s to 6.6 min each on 16 vCPUs, summing to 3.2 h.", "HSE06 single point (40 atoms, 16 k-points, spin-polarised): 2.9 min on 16 vCPUs (Intel Xeon).", "HSE06 DFPT permittivity and Born charges with their ground state (40 atoms, 16 k-points, spin-polarised): 2.3 h on 32 vCPUs (Intel Xeon).", "PBEsol+U single point, 8 runs (40 atoms, spin-polarised): from 11 s (16 k-points) to 79 s (180 k-points) on 16 vCPUs, summing to 3.8 min.", "PBEsol+U search for the lowest filling of the orbitals (40 atoms, 6 k-points, spin-polarised, light settings): 20 s on 4 vCPUs (AMD EPYC).", "PBEsol+U single point with band energies, 5 runs (40 atoms, spin-polarised): from 89 s (84 k-points, bands at 15 k-points) to 5.4 min (84 k-points, bands at 140 k-points) on 16 vCPUs, summing to 15 min.", "PBEsol+U DFPT permittivity and Born charges with their ground state (40 atoms, 84 k-points, further k-points of its own for the field's response, spin-polarised): 50 min on 16 vCPUs (Intel Xeon).", "PBEsol+U relaxation, 2 runs (40 atoms, spin-polarised): 43 s (36 k-points, 9 steps) and 57 s (84 k-points, 2 steps) on 16 vCPUs (AMD EPYC).", "Together these used 189 vCPU-hours."]}}